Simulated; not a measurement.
{"formula": "CuSe", "space_group": "P6_3/mmc", "property": "Seebeck coefficient against doping and temperature", "of": {"carriers": "electrons"}, "method": {"name": "Boltzmann equation at a constant relaxation time, on r²SCAN's bands with spin–orbit coupling", "program": "The DFT code and BoltzTraP2 26.3.1", "known_error": "In our tests on six undoped semimetals at 300 K, it had the wrong sign in four, and missed the measured coefficients by 9 to 177 μV/K. In later tests with the DFT code on ScAs and WSi₂, whose bands overlap by over 1 eV, it had the right signs, and missed their small coefficients by up to 7 μV/K. Our only test on a doped crystal whose bands overlap by over 0.1 eV in r²SCAN was Cu₃SbSe₄, which is really a semiconductor, and there it missed measured coefficients by up to 340 μV/K. Our checks add no k-points between the lines that a note describes, so a value can occasionally be off by several times what they show, above all where many bands cross near an edge, as in a supercell."}, "notes": ["Each mass is that of one parabolic band with as many electrons and the same conductivity or Seebeck coefficient. Those are of the electrons alone, and count the undoped crystal's own among them. The Seebeck mass is null where no such band was found.", "The values without an axis are for grains of all orientations side by side.", "While one sign of carrier conducts, the coefficient depends on how the relaxation time changes with energy, and not on its length. The second set of values has scattering in proportion to the density of states, which in doped crystals missed measurements by more, nearly always falling short, and sometimes had the wrong sign. Among undoped semimetals it had the measured sign in CoSi, NbP, NbAs, TaAs and ScAs, but on r²SCAN's bands not in Fe₂VAl.", "Doping only moves the Fermi level in the static crystal's bands, which is crude at 10²¹ per cm³. Phonon drag and polarons are left out, and whether the crystal can be so doped or so heated isn't calculated."], "caution": "Some of these results are doubtful; see the notes after them.", "structure": {"cell": {"a": 3.985, "c": 17.351}, "sites": [["Cu", "2c", "1/3", "2/3", 0.25], ["Cu", "4f", "1/3", "2/3", 0.6077], ["Se", "2d", "1/3", "2/3", 0.75], ["Se", "4e", 0, 0, 0.0693]], "relaxed_in": "r²SCAN", "starting_structure": "a calculated one from the Materials Project"}, "values": {"net_doping_per_cm3": [1e+18, 1e+19, 1e+20, 1e+21], "seebeck_coefficient_microvolt_per_K": {"300 K": [8, 8, 8, 9], "600 K": [16, 16, 17, 19], "900 K": [25, 25, 25, 29]}, "seebeck_coefficient_with_scattering_by_density_of_states_microvolt_per_K": {"300 K": [1, 1, 1, 3], "600 K": [2, 2, 2, 6], "900 K": [2, 2, 3, 8]}, "seebeck_coefficient_by_axis_microvolt_per_K": {"a": {"300 K": [8, 8, 8, 9], "600 K": [16, 16, 16, 19], "900 K": [24, 24, 24, 28]}, "c": {"300 K": [10, 10, 10, 10], "600 K": [22, 22, 22, 20], "900 K": [37, 37, 37, 33]}}, "conductivity_over_relaxation_time_1e18_per_ohm_m_s": {"300 K": [220, 220, 210, 200], "600 K": [210, 210, 210, 200], "900 K": [210, 210, 210, 190]}, "conductivity_over_relaxation_time_by_axis_1e18_per_ohm_m_s": {"a": {"300 K": [300, 300, 300, 280], "600 K": [300, 300, 300, 280], "900 K": [300, 300, 290, 270]}, "c": {"300 K": [40, 40, 39, 36], "600 K": [40, 40, 40, 36], "900 K": [41, 41, 40, 37]}}, "undoped_seebeck_coefficient_microvolt_per_K": {"300 K": 8, "600 K": 16, "900 K": 25}, "undoped_seebeck_coefficient_with_scattering_by_density_of_states_microvolt_per_K": {"300 K": 1, "600 K": 2, "900 K": 2}, "undoped_seebeck_coefficient_by_axis_microvolt_per_K": {"a": {"300 K": 8, "600 K": 16, "900 K": 24}, "c": {"300 K": 10, "600 K": 22, "900 K": 37}}, "undoped_conductivity_over_relaxation_time_1e18_per_ohm_m_s": {"300 K": 220, "600 K": 210, "900 K": 210}, "undoped_conductivity_over_relaxation_time_by_axis_1e18_per_ohm_m_s": {"a": {"300 K": 300, "600 K": 300, "900 K": 300}, "c": {"300 K": 40, "600 K": 40, "900 K": 41}}, "undoped_carriers_of_each_sign_per_cm3": {"300 K": 5.8e+21, "600 K": 5.8e+21, "900 K": 5.8e+21}, "fermi_level_above_the_conduction_band_bottom_eV": {"300 K": [0.61, 0.61, 0.62, 0.68], "600 K": [0.61, 0.61, 0.62, 0.68], "900 K": [0.62, 0.62, 0.63, 0.69]}, "conductivity_mass_in_electron_masses": {"300 K": [4.0, 4.0, 4.0, 4.3], "600 K": [4.0, 4.0, 4.0, 4.4], "900 K": [4.0, 4.0, 4.1, 4.4]}, "seebeck_mass_in_electron_masses": {"300 K": [null, null, null, null], "600 K": [null, null, null, null], "900 K": [null, null, null, null]}, "overlap_of_these_bands_eV": 1.62}, "ground_state": {"method": "r²SCAN", "program": "dft", "energy_above_hull_meV_per_atom": 22, "magnetic_order": "none"}, "notes_on_the_results": {"notes": ["The undoped crystal's own electrons and holes change the coefficient by 10 μV/K or more up to 10²¹ per cm³ at 300 K, up to 10²¹ at 600 K and up to 10²¹ at 900 K, and the second set's often at heavier doping and lower temperature too. Those values, of which some even have their sign reversed, hang on the overlap, and on giving electrons and holes the same relaxation time. r²SCAN can close a real gap.", "The bands have an overlap of 1.62 eV, against an overlap of 1.55 eV without spin–orbit coupling. A narrow gap or an overlap can change much with the method, and these results with it.", "The sums count the calculated bands' states within 1.2 eV of the band edges, with BoltzTraP2's limit on the Fermi function's argument (fd._FD_XMAX) set to 60. For the second set, our script finds the mean squared velocity at each energy in bins of 0.005 meV, on up to eight randomly shifted k-meshes.", "BoltzTraP2 interpolated the bands from 1,463 k-points that symmetry leaves distinct, and misses further points in and around the overlap by about 1 meV. The crystal's lattice planes lie up to 17.4 Å apart, so each k-point near a band edge was put on a line of 12 across the zone, at right angles to those planes. As a check, the sums were repeated with lines of half as many, and with a Fourier series that is smoother from one line to the next, and on a coarser mesh of the interpolated bands, each time with other random shifts. That changes the given tables of Seebeck coefficients and conductivities by 2% or less, with a coefficient's size taken as at least 86 μV/K and at most 500.", "If the real crystal has a gap, even HSE06 may leave it too narrow or closed, since the structure was relaxed without one, which can move the bonds that set it.", "The undoped values hang on the overlap, and the coefficient above all on the assumption that electrons and holes have the same relaxation time.", "No doping that was calculated gives the coefficient the carriers' own sign, so they have no power factor.", "The remaining notes are on the crystal's structure and ground state.", "The crystal lies 22 meV per atom above another structure of this formula, one from our own calculations in space group P-3m1."]}, "run_times": {"this_property": ["r²SCAN+SOC single point with band energies, 5 runs (12 atoms, 363 k-points): from 30 s (bands at 28 k-points) to 3.1 min (bands at 173 k-points) on 16 vCPUs, summing to 6.6 min.", "r²SCAN+SOC single point with band energies, 5 runs (12 atoms, 363 k-points, bands at 180 k-points): 70 s to 3.0 min each on 16 vCPUs (Intel Xeon), summing to 12 min.", "BoltzTraP2, band interpolation and Boltzmann transport, 4 runs (12 atoms, 17 bands): from 71 s to 2.7 min (both of those: 1,463 irreducible k-points) on 4 vCPUs, summing to 8.4 min.", "Together these used 5.4 vCPU-hours."]}}